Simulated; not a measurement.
{"material": "amorphous Ti₀.₇Al₀.₃O₁.₈₅ on Si₃Ge", "family": "amorphous insulators on silicon, germanium and other cubic channels", "design": {"channel": "Si3Ge", "host": "Ti", "guest": "Al", "share": 0.3, "nitrogen": 0}, "what": "one cell of amorphous Ti₀.₇Al₀.₃O₁.₈₅", "formula": "Al12Ti28O74", "method": "Quenched from the melt with the learned potential PET-MAD, which also gave the vibrations, and relaxed with its cell in r²SCAN (our DFT code). The gap with vibrations is from one snapshot, so its difference from the gap at rest is noisy. A gap is at Γ. It passes over one filled level for every 20 anions, and up to as many empty ones that are spread over fewer than ten atoms. The number of empty levels that are passed over is 4 in r²SCAN, 3 in HSE06, and in dielectric-dependent PBE0 3 at rest and 4 in the snapshot. So those four gaps may not all end on the same level. With 3 empty levels passed over in each, and the same filled ones, the gaps would be 3.73, 5.01, 6.02 and 5.76 eV. Our DFT code is version 0.2.0, and VASP is version 6.6.1, in our patched build r10. PET-MAD gives forces in two ways, as the gradient of its energy and by a quicker direct prediction, which needn't agree with it. This cell was quenched with the gradient, and the glasses in the method's own check against measurements with the direct forces. The optical permittivity is from r²SCAN in VASP.", "check_against_measurements": {"summary": "This method failed its check, against internal photoemission from one group on 12 channels and photoemission from seven groups on silicon. Between channels, a change in the insulator's conduction edge over the channel's valence edge was 0.68 eV off (root mean square), where 0.5 was allowed and predicting no change gives 0.70. A change of insulator was 0.69 eV off for electrons, against 0.64, and 0.87 for holes, against 0.92. Without silica, both were about twice as far off as predicting no change. Against internal photoemission, the conduction edges of insulators other than silica lay 0.5 eV too low on silicon, on average, and 0.5 eV too high on germanium. Barriers for holes were 0.7 eV too high on average, and Al₂O₃'s and HfO₂'s on silicon 0.9 to 2.3 eV too high. Nine of the alloy channels weren't compared, SiGe among them. The channel's gap, which the barrier for electrons subtracts, is unchecked, as are the density, the permittivity and the bonds.", "properties": {}}, "caveats": ["By our own rule, a cell is partly crystallised if its cations' strongest Bragg peak is over half a perfect crystal's. Glassy ones have 0.15 to 0.4 of it, and some lie between.", "The hybrid's gaps of these glasses can miss those of real films by about 2 eV either way. Silica's is 9.9 eV against a measured 8.9 (Afanas'ev and Stesmans, 2000)."], "quench_ps": 13.8, "partly_crystallised": false, "density_g_cm3": 2.856, "optical_permittivity_zz": 3.649, "gap_ev": {"r2scan": 3.771, "hse06": 5.006, "dielectric_dependent_pbe0": 6.024, "dielectric_dependent_pbe0_with_vibrations": 5.781}, "cations": {"Al": {"anions_around": 4.25, "median_bond_angstrom": 1.777}, "Ti": {"anions_around": 4.857, "median_bond_angstrom": 1.863}}, "largest_force_left_ev_angstrom": 0.025, "structure_from_learned_potential": {"lattice_angstrom": [[11.935, 0.0, 0.0], [0.0, 11.935, 0.0], [0.0, 0.0, 11.935]], "sites_fractional": [["Ti", 0.9228, 0.7065, 0.0431], ["Al", 0.2624, 0.4767, 0.4095], ["Al", 0.5656, 0.5417, 0.0332], ["Al", 0.7638, 0.0973, 0.6956], ["Ti", 0.3636, 0.589, 0.8668], ["O", 0.4968, 0.6079, 0.9233], ["O", 0.4577, 0.1657, 0.3476], ["O", 0.7993, 0.042, 0.0378], ["Ti", 0.2109, 0.0415, 0.8421], ["O", 0.2401, 0.179, 0.9097], ["O", 0.5466, 0.3839, 0.0076], ["O", 0.4285, 0.1694, 0.0574], ["Ti", 0.607, 0.8446, 0.6224], ["O", 0.8854, 0.2558, 0.4188], ["O", 0.5768, 0.5166, 0.349], ["O", 0.6607, 0.9146, 0.1777], ["O", 0.9073, 0.7688, 0.1756], ["O", 0.7031, 0.213, 0.6165], ["O", 0.4752, 0.5349, 0.1567], ["Al", 0.8477, 0.494, 0.9732], ["O", 0.5489, 0.7053, 0.5832], ["Ti", 0.7661, 0.1825, 0.4717], ["Al", 0.6938, 0.4304, 0.3894], ["Ti", 0.6642, 0.8187, 0.0616], ["O", 0.6209, 0.1307, 0.1728], ["O", 0.1128, 0.6847, 0.5305], ["Ti", 0.8317, 0.1813, 0.9597], ["O", 0.1898, 0.5986, 0.3326], ["O", 0.5171, 0.9415, 0.3584], ["Al", 0.9424, 0.8719, 0.2701], ["O", 0.8256, 0.1427, 0.8181], ["Ti", 0.742, 0.8733, 0.8414], ["Ti", 0.156, 0.0096, 0.3128], ["O", 0.0207, 0.8922, 0.6286], ["O", 0.6551, 0.7488, 0.329], ["O", 0.6717, 0.2226, 0.979], ["O", 0.0077, 0.7904, 0.3771], ["Ti", 0.1275, 0.8424, 0.5194], ["O", 0.7896, 0.7776, 0.9823], ["Ti", 0.401, 0.034, 0.3566], ["O", 0.2089, 0.3556, 0.4888], ["Ti", 0.0538, 0.6478, 0.4004], ["O", 0.5904, 0.3143, 0.781], ["Ti", 0.6477, 0.3709, 0.6554], ["Ti", 0.8961, 0.4946, 0.5522], ["O", 0.6927, 0.8825, 0.5042], ["O", 0.9561, 0.5344, 0.4187], ["O", 0.3326, 0.4041, 0.3055], ["O", 0.9906, 0.4001, 0.6144], ["Ti", 0.8867, 0.3138, 0.2723], ["Ti", 0.3012, 0.101, 0.0792], ["O", 0.144, 0.8889, 0.8486], ["O", 0.3055, 0.0219, 0.2294], ["O", 0.3133, 0.0406, 0.7394], ["O", 0.4849, 0.9287, 0.6122], ["O", 0.164, 0.1568, 0.3406], ["Ti", 0.7575, 0.0556, 0.1786], ["O", 0.1944, 0.1958, 0.1241], ["O", 0.8216, 0.9505, 0.2988], ["O", 0.7531, 0.4422, 0.525], ["O", 0.7024, 0.7523, 0.7515], ["O", 0.226, 0.8581, 0.3673], ["O", 0.3536, 0.5612, 0.4843], ["O", 0.6891, 0.0888, 0.3775], ["O", 0.0449, 0.9705, 0.2266], ["O", 0.2385, 0.7785, 0.1433], ["O", 0.2621, 0.9756, 0.9883], ["O", 0.2766, 0.706, 0.92], ["Ti", 0.4567, 0.5818, 0.59], ["Ti", 0.7862, 0.6148, 0.7587], ["Ti", 0.4703, 0.4302, 0.2616], ["O", 0.3776, 0.5957, 0.716], ["O", 0.7244, 0.4726, 0.7491], ["O", 0.1119, 0.1882, 0.5725], ["O", 0.6173, 0.889, 0.9395], ["O", 0.534, 0.4454, 0.5943], ["O", 0.8899, 0.8957, 0.8278], ["Al", 0.0211, 0.9137, 0.7757], ["Ti", 0.2269, 0.3349, 0.8767], ["Ti", 0.6644, 0.3641, 0.9087], ["Ti", 0.0213, 0.0573, 0.5941], ["O", 0.6932, 0.9695, 0.7228], ["O", 0.8303, 0.3509, 0.9404], ["O", 0.7007, 0.5148, 0.9764], ["O", 0.8833, 0.5979, 0.869], ["O", 0.325, 0.4463, 0.9043], ["O", 0.0601, 0.7556, 0.9995], ["O", 0.0145, 0.3458, 0.199], ["O", 0.1131, 0.373, 0.9689], ["O", 0.7882, 0.4267, 0.279], ["O", 0.3175, 0.0774, 0.4951], ["Ti", 0.1977, 0.8121, 0.9854], ["Al", 0.3483, 0.9794, 0.6117], ["Al", 0.1187, 0.3342, 0.6113], ["Ti", 0.5576, 0.6585, 0.2628], ["O", 0.1907, 0.3469, 0.7343], ["O", 0.9782, 0.1832, 0.0064], ["O", 0.9182, 0.5608, 0.0795], ["O", 0.2494, 0.8722, 0.5928], ["O", 0.6544, 0.2889, 0.4079], ["O", 0.0835, 0.9942, 0.4628], ["O", 0.6087, 0.6798, 0.1137], ["Al", 0.2184, 0.1987, 0.4665], ["Al", 0.5951, 0.1949, 0.3063], ["O", 0.8305, 0.1944, 0.2005], ["O", 0.549, 0.3126, 0.213], ["Al", 0.5575, 0.2389, 0.0767], ["Ti", 0.0735, 0.2742, 0.0779], ["Ti", 0.6706, 0.9022, 0.3548], ["Ti", 0.2717, 0.7383, 0.2785], ["O", 0.8721, 0.6195, 0.6357], ["O", 0.0668, 0.0581, 0.7489], ["O", 0.8691, 0.086, 0.5834], ["O", 0.4223, 0.7184, 0.2883]]}, "structure_after_r2scan": {"lattice_angstrom": [[12.082, 0.166, -0.186], [0.166, 11.245, 0.156], [-0.186, 0.156, 12.198]], "sites_fractional": [["Ti", 0.9535, 0.6762, 0.0942], ["Al", 0.254, 0.4901, 0.4142], ["Al", 0.5583, 0.5329, 0.0292], ["Al", 0.7624, 0.1249, 0.6859], ["Ti", 0.3617, 0.5906, 0.8622], ["O", 0.499, 0.5961, 0.9085], ["O", 0.4794, 0.1577, 0.3898], ["O", 0.8106, 0.01, 0.0365], ["Ti", 0.2028, 0.0385, 0.8491], ["O", 0.2097, 0.1925, 0.8862], ["O", 0.5409, 0.3674, 0.0113], ["O", 0.4335, 0.1317, 0.0673], ["Ti", 0.6024, 0.8627, 0.603], ["O", 0.8939, 0.2344, 0.3869], ["O", 0.571, 0.5102, 0.3277], ["O", 0.6579, 0.9064, 0.1676], ["O", 0.9874, 0.7261, 0.2358], ["O", 0.7182, 0.2472, 0.601], ["O", 0.4622, 0.5338, 0.1444], ["Al", 0.8424, 0.4884, 0.9672], ["O", 0.529, 0.7268, 0.5834], ["Ti", 0.7781, 0.1845, 0.4612], ["Al", 0.7021, 0.4403, 0.3638], ["Ti", 0.6837, 0.8094, 0.0581], ["O", 0.6319, 0.1258, 0.1837], ["O", 0.1205, 0.6637, 0.5178], ["Ti", 0.8377, 0.1589, 0.9663], ["O", 0.1792, 0.5985, 0.3235], ["O", 0.5317, 0.9297, 0.3492], ["Al", 0.9621, 0.8714, 0.2883], ["O", 0.8081, 0.0953, 0.8231], ["Ti", 0.7393, 0.9181, 0.8128], ["Ti", 0.162, 0.0203, 0.3356], ["O", 0.0276, 0.8844, 0.6388], ["O", 0.6628, 0.7273, 0.3168], ["O", 0.668, 0.1948, 0.9831], ["O", 0.9934, 0.8109, 0.4198], ["Ti", 0.128, 0.8263, 0.5314], ["O", 0.8248, 0.7596, 0.0612], ["Ti", 0.4207, 0.0225, 0.4031], ["O", 0.1921, 0.376, 0.4962], ["Ti", 0.0375, 0.656, 0.3885], ["O", 0.6366, 0.3456, 0.7752], ["Ti", 0.6646, 0.4106, 0.6386], ["Ti", 0.8749, 0.529, 0.5603], ["O", 0.6993, 0.8614, 0.497], ["O", 0.9315, 0.5578, 0.4221], ["O", 0.3299, 0.4062, 0.3229], ["O", 0.9606, 0.4071, 0.6033], ["Ti", 0.8885, 0.3052, 0.247], ["Ti", 0.3127, 0.0689, 0.114], ["O", 0.1259, 0.8844, 0.8704], ["O", 0.3159, 0.0209, 0.2711], ["O", 0.3046, 0.0267, 0.7497], ["O", 0.4688, 0.9596, 0.5633], ["O", 0.1546, 0.1771, 0.3484], ["Ti", 0.7654, 0.0408, 0.1704], ["O", 0.2092, 0.1843, 0.1165], ["O", 0.828, 0.9323, 0.2806], ["O", 0.7426, 0.4676, 0.4982], ["O", 0.6936, 0.786, 0.7279], ["O", 0.2155, 0.8457, 0.3809], ["O", 0.3471, 0.5829, 0.4783], ["O", 0.7027, 0.0758, 0.3846], ["O", 0.0539, 0.9788, 0.244], ["O", 0.233, 0.7927, 0.1547], ["O", 0.2582, 0.9741, 0.9986], ["O", 0.2874, 0.7089, 0.9362], ["Ti", 0.4391, 0.5996, 0.5924], ["Ti", 0.8179, 0.67, 0.7473], ["Ti", 0.4547, 0.4255, 0.2557], ["O", 0.3592, 0.6076, 0.7137], ["O", 0.754, 0.5331, 0.6875], ["O", 0.1034, 0.2022, 0.5838], ["O", 0.6517, 0.8817, 0.9235], ["O", 0.5304, 0.4636, 0.5974], ["O", 0.8811, 0.8497, 0.8106], ["Al", 0.0128, 0.9018, 0.7806], ["Ti", 0.1996, 0.3551, 0.8685], ["Ti", 0.6637, 0.3462, 0.9206], ["Ti", 0.0225, 0.0588, 0.602], ["O", 0.6713, 0.0037, 0.6897], ["O", 0.8274, 0.3331, 0.9348], ["O", 0.6974, 0.4991, 0.9845], ["O", 0.8723, 0.5962, 0.8678], ["O", 0.3171, 0.4434, 0.9026], ["O", 0.0672, 0.7249, 0.0154], ["O", 0.0214, 0.3245, 0.1873], ["O", 0.0983, 0.3826, 0.9735], ["O", 0.7945, 0.4308, 0.258], ["O", 0.3, 0.0914, 0.5058], ["Ti", 0.1948, 0.8054, 0.0003], ["Al", 0.3341, 0.9843, 0.6165], ["Al", 0.0976, 0.3589, 0.61], ["Ti", 0.5485, 0.6586, 0.2451], ["O", 0.1562, 0.3956, 0.7331], ["O", 0.9851, 0.16, 0.9937], ["O", 0.9232, 0.5248, 0.0804], ["O", 0.255, 0.8587, 0.5992], ["O", 0.6702, 0.2905, 0.3855], ["O", 0.0912, 0.0013, 0.4788], ["O", 0.6016, 0.677, 0.0989], ["Al", 0.2025, 0.2135, 0.4769], ["Al", 0.5965, 0.183, 0.3121], ["O", 0.8341, 0.192, 0.1571], ["O", 0.5181, 0.2905, 0.2152], ["Al", 0.5526, 0.2199, 0.0817], ["Ti", 0.0799, 0.259, 0.0676], ["Ti", 0.677, 0.8848, 0.3481], ["Ti", 0.2665, 0.7358, 0.2868], ["O", 0.911, 0.6642, 0.6372], ["O", 0.055, 0.0564, 0.7561], ["O", 0.87, 0.0939, 0.5871], ["O", 0.4195, 0.7196, 0.2857]]}, "run_times": ["r²SCAN and HSE06 on the channel's crystal in our DFT code (8 atoms): 120 s on 16 vCPUs (Intel Xeon).", "melt and quench of the insulator on the channel with PET-MAD, 10 runs (218 atoms): 597 to 5,434 s each on 16 vCPUs (AMD EPYC, Intel Xeon).", "r²SCAN relaxation of the stack in our DFT code, 10 runs (218 atoms): 135 to 480 s each on 16 vCPUs (AMD EPYC, Intel Xeon).", "melt, quench and vibrations of the glass with PET-MAD, on its energy's gradient, 6 runs (114 atoms): 4,438 to 4,756 s each on 4 vCPUs (AMD EPYC).", "r²SCAN relaxation of the glass in our DFT code, 6 runs (114 atoms): 216 to 550 s each on 16 vCPUs (AMD EPYC, Intel Xeon).", "levels of the glass in our DFT code, once with HSE06 and twice with dielectric-dependent PBE0, 6 runs (114 atoms): 362 to 529 s each on 16 vCPUs (AMD EPYC, Intel Xeon)."]}